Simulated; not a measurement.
{"formula": "SrHfSi2O7", "space_group": "P2_1/c", "property": "effective masses", "method": {"name": "r²SCAN without spin–orbit coupling or phonons, as the bare bands' conductivity masses, averaged over each edge's carriers at 300 K", "program": "The DFT code and BoltzTraP2 26.3.1", "known_error": "We have no test on bands as narrow as its holes', whose masses depend strongly on the functional, and whose real carriers often hop as small polarons, while in our tests the electrons' masses of 12 semiconductors were 8% off HSE06's."}, "notes": ["A carrier's mass is the harmonic mean over directions.", "The distance to the next band is the least at one k-point, among the states within 0.1 eV of the edge.", "Values are capped at 50 mₑ. A heavier mass is only rough, and the interpolation's noise can make it far too light.", "The remaining notes are on the crystal's structure and ground state.", "The gap in r²SCAN is typically 20 to 30% too narrow, by our tests."], "values": {"electron_mass_mₑ": 0.49, "electron_masses_by_direction_mₑ": {"at 15° from [101]": 0.47, "along [10−1]": 0.49, "along b": 0.51}, "electron_density_of_states_mass_mₑ": 0.48, "effective_density_of_conduction_states_at_300_K_per_cm3": 8.4e+18, "conduction_bottom_at": "Γ", "distance_to_the_next_conduction_band_eV": 0.37, "hole_mass_mₑ": 4.7, "hole_masses_by_direction_mₑ": {"along c": 2.3, "along b": 4.9, "normal to the bc plane": "over 50"}, "hole_density_of_states_mass_mₑ": 5.7, "effective_density_of_valence_states_at_300_K_per_cm3": 3.4e+20, "valence_top_at": "Γ", "distance_to_the_next_valence_band_eV": 0.01}, "structure": {"cell": {"a": 7.765, "b": 8.045, "c": 10.056, "beta": 111.84}, "sites": [["Sr", "4e", 0.2166, 0.0198, 0.2042], ["Hf", "4e", 0.2429, 0.011, 0.7546], ["Si", "4e", 0.1762, 0.712, 0.9598], ["Si", "4e", 0.4349, 0.2476, 0.5426], ["O", "4e", 0.0252, 0.5908, 0.8487], ["O", "4e", 0.134, 0.595, 0.4059], ["O", "4e", 0.1954, 0.7038, 0.1252], ["O", "4e", 0.3093, 0.2283, 0.8755], ["O", "4e", 0.3254, 0.1363, 0.6177], ["O", "4e", 0.3693, 0.6525, 0.939], ["O", "4e", 0.4912, 0.0788, 0.1309]], "relaxed_in": "r²SCAN", "starting_structure": "a calculated one from the Open Quantum Materials Database"}, "ground_state": {"method": "r²SCAN", "program": "dft", "energy_above_hull_meV_per_atom": 0, "magnetic_order": "none"}, "notes_on_the_results": {"notes": ["Holes, whose edge lies at Γ: 2.33 mₑ along c, 4.88 along b and 95 normal to the bc plane, with a harmonic mean of 4.65. Their density-of-states mass, with all bands and valleys, is 5.69 mₑ. At the edge's own wavevector, the next band lies 0.23 eV lower. Among the states within 0.1 eV of the edge, that vertical distance falls to about 0.01 eV."]}, "run_times": {"this_property": ["r²SCAN single point with band energies, 5 runs (44 atoms, 3×3×3 k-mesh): from 25 s (bands at 35 k-points) to 92 s (bands at 212 k-points) on 16 vCPUs (AMD EPYC), summing to 6.1 min.", "BoltzTraP2, band interpolation and Boltzmann transport (44 atoms, 10 bands, 479 irreducible k-points): 4 s on 4 vCPUs (AMD EPYC).", "Together these used 98 vCPU-minutes."]}}